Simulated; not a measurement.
{"formula": "K2CaCdBi2", "space_group": "Ibam", "property": "refractive index and optical absorption", "method": {"name": "r²SCAN+rVV10 by independent particles, moved to HSE06's gap, without excitons, local fields, phonons or spin–orbit coupling", "program": "dft", "known_error": "In our test on PbTe, whose gap spin–orbit coupling nearly closes, this method falsely made it a solar cell of 28% efficiency."}, "notes": ["If p, d or f levels of Bi form a band edge, spin–orbit coupling mixes them, which can shrink the spread between polarisations.", "The onsets share the error of HSE06's gap. In our tests on 56 compounds of Tl, Pb or Bi, HSE06 without spin–orbit coupling missed the measured gap by 0.5 eV on average, and was usually too wide.", "The remaining notes are on the crystal's structure and ground state.", "The ground state's two gaps alone don't show whether spin–orbit coupling has inverted the bands.", "Without spin–orbit coupling, the gap in r²SCAN+rVV10 of a compound of Pb, Bi or Po can be far wider than the real one, as it is in PbTe and Bi₂Te₃.", "With spin–orbit coupling a gap in r²SCAN+rVV10 is usually too narrow, unless the bands are inverted, so it needn't be nearer the real one than the gap without."], "caution": "Some of these results are doubtful; see the notes after them.", "values": {"refractive_index_at_long_wavelengths": 3.07, "electronic_permittivity": 9.44, "refractive_index_at_589_nm": 4.0, "refractive_index_at_589_nm_by_polarisation": {"along a": 4.08, "along b": 3.72, "along c": 4.19}, "birefringence_at_long_wavelengths": 0.26, "birefringence_at_589_nm": 0.473, "abbe_number": null, "onset_of_direct_absorption_at_1_per_μm_eV": 1.09, "onset_above_band_gap_eV": 0.12, "onset_of_direct_absorption_at_10_per_μm_eV": 1.87, "direct_absorption_at_589_nm_per_μm": 29, "efficiency_of_an_ideal_solar_cell_0.5_μm_thick_by_direct_absorption_percent": 27.8}, "structure": {"cell": {"a": 7.149, "b": 16.673, "c": 7.306}, "sites": [["K", "8j", 0.2309, 0.3244, 0], ["Ca", "4a", 0, 0, 0.25], ["Cd", "4b", 0.5, 0, 0.25], ["Bi", "8j", 0.238, 0.6066, 0]], "relaxed_in": "r²SCAN+rVV10", "starting_structure": "a calculated one from the Alexandria database"}, "ground_state": {"method": "r²SCAN+rVV10", "program": "dft", "energy_above_hull_meV_per_atom": 2, "magnetic_order": "none"}, "notes_on_the_results": {"notes": ["Spin–orbit coupling takes much of HSE06's gap, so this spectrum, which lacks it, may be far from the real one.", "Every transition is moved up by 0.08 eV, which makes the least direct gap 0.97 eV, as in HSE06. That is also its band gap.", "The transition across r²SCAN+rVV10's least direct gap, at Γ, is allowed: its Kane energy 2|p|²/m is 2.66 eV, as a mean over polarisations (0.00 along a, 0.00 along b and 8.0 along c). Another strong transition lies only 0.10 eV higher, and isn't counted.", "Some polarisation reaches 1 per μm at 1.00 eV, and at 1.28 eV all of them do, a spread of 0.28 eV. By axis, it is first reached at 1.11 eV along a, 1.28 eV along b and 1.00 eV along c.", "Up to 8 eV, the mean ε₂, smoothed by 0.1 eV, has peaks of 11 at 2.3 eV and 13 at 2.9 eV.", "Light of 589 nm lies above the direct gap, so the index there is the real part of a complex one, which we haven't tested and which can change fast with the wavelength. The mean index doesn't rise from 656 nm to 486, where it is 4.07 and 3.24, so it has no Abbe number.", "Sunlight (AM1.5G) offers 50.0 mA/cm² above the band gap of 0.97 eV, of which a film 500 nm thick on a mirror, with no reflection at its front, absorbs 44.7. With only the radiative loss of a perfect absorber with that gap, a film's efficiency would be 27.8%.", "Spin–orbit coupling, which is left out, narrows the least direct gap by 0.44 eV, and may move the onsets by as much. A solar cell's efficiency could be far from this one.", "Spin–orbit coupling may invert these bands, which would make this spectrum's edge false."]}, "run_times": {"this_property": ["HSE06 single point with band energies (12 atoms, 32 k-points, bands at 4 k-points): 18 s on 16 vCPUs (AMD EPYC).", "r²SCAN+rVV10 single point with independent-particle optics (12 atoms, 75 k-points, 162 bands, k·p interpolation between the k-points): 3.0 min on 4 vCPUs (Intel Xeon).", "r²SCAN+rVV10 single point with independent-particle optics (12 atoms, 75 k-points, 1 k-point for the optics, 31 empty bands): 82 s on 4 vCPUs (Intel Xeon).", "Together these used 22 vCPU-minutes."]}}